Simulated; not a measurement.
{"formula": "Y2Rh5InGa2", "space_group": "P4/mbm", "property": "electric field gradients and quadrupole couplings", "method": {"name": "r²SCAN", "program": "dft", "known_error": "In our tests on 74 crystals, 83 quadrupole couplings of various elements lay typically 10% from the measured ones, and within 25% four times in five, though small ones can be far off."}, "notes": ["The gradients are for atoms at rest. Vzz is the tensor's principal value of largest size. A coupling is the size of eQVzz/h, for the isotope's tabulated quadrupole moment Q (Stone, IAEA, INDC(NDS)-0833, 2021). A site's number counts its element's sites in the structure's order.", "Spin–orbit coupling is left out, which can move the gradients at and beside In. In our tests it moved some heavy elements' by next to nothing, and Bi's in Bi₂Se₃ by over half."], "caution": "Some of these results are doubtful; see the notes after them.", "structure": {"cell": {"a": 9.798, "c": 3.553}, "sites": [["Y", "4g", 0.1744, 0.6744, 0], ["Rh", "2c", 0, 0.5, 0.5], ["Rh", "8j", 0.0689, 0.2089, 0.5], ["In", "2a", 0, 0, 0], ["Ga", "4g", 0.3765, 0.8765, 0]], "relaxed_in": "r²SCAN", "starting_structure": "a calculated one from the Alexandria database"}, "values": {"sites": {"Y": {"Vzz_1e21_V_per_m2": -5.02, "asymmetry": 0.5}, "Rh1": {"Vzz_1e21_V_per_m2": -7.3, "asymmetry": 0.12}, "Rh2": {"Vzz_1e21_V_per_m2": 3.76, "asymmetry": 0.9}, "In": {"Vzz_1e21_V_per_m2": 2.06, "asymmetry": 0.0, "isotope": "115In", "quadrupole_coupling_size_MHz": 38.5, "highest_NQR_line_MHz": 6.41}, "Ga": {"Vzz_1e21_V_per_m2": -4.11, "asymmetry": 0.15, "Vzz_axis": "along c", "isotope": "69Ga", "quadrupole_coupling_size_MHz": 17.0, "highest_NQR_line_MHz": 8.53}}}, "ground_state": {"method": "r²SCAN", "program": "dft", "energy_above_hull_meV_per_atom": 0, "magnetic_order": "none"}, "notes_on_the_results": {"notes": ["By Löwdin's projections, Ga's p orbital along the axis of Vzz holds 0.79 electrons, and the two across it 0.78 each on average. These counts move charge from anions to cations, so they compare only between sites with like neighbours, and to about 0.03 electron. In our tests an imbalance of under 0.2 electron followed the gradient poorly.", "At Y, Rh1, Rh2 and In, a coarser mesh of k-points may change the gradient by up to a quarter, or by 0.04 × 10²¹ V/m² where it is small.", "Where the asymmetry is near 1, Vzz's sign and axis say little."]}, "run_times": {"this_property": ["r²SCAN single point with electric field gradients, 2 runs (20 atoms): 19 s (252 k-points) and 47 s (550 k-points) on 16 vCPUs (Intel Xeon).", "r²SCAN single point (20 atoms, 252 k-points): 15 s on 16 vCPUs (AMD EPYC).", "Together these used 22 vCPU-minutes."]}}